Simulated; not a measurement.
{"formula": "KFeTc2O8", "space_group": "C2/m", "property": "magnetic ground state among collinear orders", "method": {"name": "r²SCAN+U (U = 2.5 eV on Fe)", "program": "dft", "known_error": "On oxides and halides with a U in our tests, it told rightly whether a magnet has a net moment or is an antiferromagnet in 158 of 184, missed measured ordered moments by 0.3 μB on average, and gave an order to 10 of 11 that really have none. Its competing phases and elements may have used any of our builds. Put on one zero, their energies agreed within 0.13 meV per atom in nine of ten, but about one magnetic run in fifty ended in another state."}, "notes": ["The moments are spins alone, and a site's is that within a sphere whose radius is about 0.4 of its atom's shortest bond.", "A label such as O2 counts that element's sites, in the structure's order.", "With a U, an order of the d orbitals can distort a crystal far more than it really does."], "caution": "Some of these results are doubtful; see the notes after them.", "structure": {"cell": {"a": 9.944, "b": 5.709, "c": 7.012, "beta": 90.12}, "sites": [["K", "2a", 0, 0, 0], ["Fe", "2c", 0, 0, 0.5], ["Tc", "4i", 0.3328, 0, 0.2455], ["O", "4i", 0.1659, 0, 0.3209], ["O", "4i", 0.3362, 0, 0.0004], ["O", "8j", 0.0851, 0.2501, 0.6706]], "relaxed_in": "r²SCAN+U (U = 2.5 eV on Fe)", "starting_structure": "a calculated one from the Alexandria database"}, "values": {"magnetic_order": "ferromagnetic", "kind_of_order_is_decided_in_this_method": false, "net_moment_μB_per_formula_unit": 3.0, "magnetisation_T": 0.18, "site_moments_μB": {"Fe": 3.44, "Tc": -0.19, "O2": -0.05}, "spin_polarisation_at_fermi_level_percent": -100, "whole_band_gap_of_the_insulating_spin_eV": 3.19, "list_of_orders": [{"order": "parallel spins", "energy_meV_per_magnetic_atom": 0}, {"order": "spins opposed in none of the Fe–Fe pairs at 5.71 Å, none at 5.73 Å and all at 7.01 Å", "energy_meV_per_magnetic_atom": 3.8}, {"order": "spins opposed in none of the Fe–Fe pairs at 5.71 Å, all at 5.73 Å and all at 7.01 Å", "energy_meV_per_magnetic_atom": 93}, {"order": "spins opposed in none of the Fe–Fe pairs at 5.71 Å, all at 5.73 Å and none at 7.01 Å", "energy_meV_per_magnetic_atom": 93}, {"order": "spins opposed in all of the Fe–Fe pairs at 5.71 Å, half at 5.73 Å and none at 7.01 Å", "energy_meV_per_magnetic_atom": 110}]}, "ground_state": {"method": "r²SCAN+U", "program": "dft", "energy_above_hull_meV_per_atom": 100}, "notes_on_the_results": {"notes": ["By their coarse meshes of k-points, the list's energies can be several meV off.", "The polarisation is averaged over about 0.1 eV, and is negative since it favours the minority spin.", "The crystal's structure is within 0.1 Å of space group P-3m1.", "The crystal's relaxation began in space group P-3m1 with 12 atoms in the primitive cell, and didn't keep that symmetry.", "The magnetic order is undecided, since the lowest states are too close to rank with confidence. One of them has opposed spins and no net moment, and the values are for another. The pairs that O bridges at over 140° are Fe–O–Tc at 3.76 Å (160 to 164°), all opposed.", "This is the lowest state found from 23 collinear starts. The list's distances and energies, per Fe, are from rougher runs with fewer k-points, on one structure close to the final one. With the two compared states relaxed and with the full k-points, the best other state lies 3.3 meV per Fe higher.", "The starting structure's symmetry leaves electrons in a partly filled degenerate level, so strains that split it were tried too, and led to this state.", "The electrons with a U may settle in several states, and this is the lowest that a search found in this cell. The orbitals with a U have less symmetry than the starting structure, and the atoms were free to follow.", "The ground state's Fermi level lies about 0.4 eV above a gap of about 0.4 eV, with 1 electron between them for every 12 atoms. It is a half-metal, with its gap in the majority spin.", "The crystal comes out as a metal with its U, which suits insulators: a U favours moments, and an order of charges or orbitals that would open a gap can be missed."]}}